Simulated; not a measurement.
{"title": "A matched pair for the selective deposition of Mo: MoCl₅, with SiMe₃(NMe₂) as the inhibitor, on Mo₂N(001) and on SiO₂", "precursor": "MoCl₅ [molybdenum pentachloride]", "inhibitor": "SiMe₃(NMe₂) [(dimethylamino)trimethylsilane]", "co-reactant": "H₂ [hydrogen]", "series": ["Selective deposition: MoCl₅ [molybdenum pentachloride], after SiMe₃(NMe₂) [(dimethylamino)trimethylsilane], on two surfaces. The first is each member in turn, and the second is amorphous SiO₂ with 4.1 OH per nm²"], "method": "Plane-wave PAW DFT, on periodic slabs. Learned potentials quenched any glass and proposed the poses and paths, and r²SCAN+rVV10 refined the lowest, so it gives the structures, bond lengths and charges. The other functionals' energies are single points on those structures, with hybrids only where the slab has a gap. A lower pose or path may exist, and only a few sorts of first reaction were searched. On a layer those were up to three sorts at what is left of the surface, and one attack on the inhibitor.", "known_errors": "Such calculations failed our test of whether they predict a measured selectivity. A kinetic rule, which we fixed beforehand, turned their energies into a call of growth on one surface, on the other, or with no selectivity. It was right for 22 of 50 published cases (44%), where always saying “no selectivity” is right for 25. Of the 25 selective cases it got 6 and had 3 backwards, and it called 9 of the other 25 selective. Where all the functionals agreed it was right for 19 of 38. On 24 further cases it got 11, as does that same guess. This tests the slabs, the energies and that rule together, and says nothing of any one energy's accuracy. The simpler comparisons of rates that are given here weren't tested themselves, and neither they nor the methods' agreement should be read as a forecast of whether or where a film grows. Each surface is one small, ideal patch, which is taken to stay as it is. A rate is that of the most reactive site that was found, however scarce, so a face with few such sites can seem as reactive as one with many. Steps, grain boundaries, dirt, later reactions, the precursor's decomposition in the gas and the growth of nuclei are left out, so a ratio of first steps' rates isn't a film's selectivity. This method's transition states missed our check against measurements: r²SCAN+rVV10 put 18 of 19, mostly of small molecules on silicon and metals, lower against the gas than experiments do, and was off by 0.38 eV on average (76% of their mean size, or 3.7 decades in a rate at 250 °C), and rev-vdW-DF2 by 0.30 eV (59%). A second check judged r²SCAN+rVV10's mean errors by pass marks that we fixed beforehand. Its measurements are mostly of small molecules, and its desorptions mostly of weakly bound ones, near 200 K. The 55 free-energy barriers to desorption from metals were 22% off, mostly too high, which passes, but is no better than guessing one value for all (rev-vdW-DF2 was 30% off, mostly too low, and misses). Without Au and Ag r²SCAN+rVV10's error is 32%, which would miss. The 31 on bare oxides and graphite were 18% off, which passes (rev-vdW-DF2 was 29% off, and misses). The 20 prefactors of desorption were 1.5 decades off, mostly too high, which only just passes, but is no better than guessing one value for all. The 16 free-energy barriers to a first reaction on metals were 26% off, mostly too low, which misses (rev-vdW-DF2 was 26% off, mostly too low, and misses). The 14 free-energy barriers to a layer's decomposition on metals were 51% off, mostly too high, which misses, and is no better than guessing one value for all (rev-vdW-DF2 was 50% off, and misses). The worst was four times too high, in a perfect layer that left its fragments no free site, and 3 more layers gave no value. The 10 chances that a precursor reacts at a collision were 4.2 decades off, too high in 8, which misses, and is no better than guessing one value for all (rev-vdW-DF2 was 4.0 decades off, too high in 8, and misses). About half of those references are our estimates from the dose that saturates a face, whereas the calculation is for its best site. The 12 chances that H₂ or CH₄ reacts at a collision with a metal were 1.6 decades off, too high in 12, which passes (rev-vdW-DF2 was 1.0 decades off, too high in 10, and passes). The 43 full layers' densities were 27% off, which misses. On metals the outcome was right for 42 of 43 molecules that react on heating, and 18 of 27 that leave whole, which misses. Another 5 of its slowest cases hadn't ended. No rate was checked for a precursor of Mo, Ru or Hf, on a native oxide, or for any precursor on a layer. The Mo₂N(001) slab isn't in its lowest form. The values here count from the slab as it was prepared, unless they say otherwise. The SiO₂ slab isn't in its lowest form. The values here count from the slab as it was prepared, unless they say otherwise.", "definitions": "Energies are electronic ones, in eV, with no zero-point term. A binding energy, a top and a reaction energy count from the surface and the molecule apart, and are negative where they lie lower. A reaction's top is its highest saddle, or what stands in for one, and its products may lie higher still. Its barrier is that top above the whole molecule's bound state, as it's given. No barrier was searched between that state and the gas or a path's start, so the desorption barrier is taken as the binding's size. A reaction's values are those of the site where its path was followed, and its product may lie lower at another. A table of the fastest reaction's rates takes each method's own fastest at each temperature. But on a layer each reaction's way in from the gas was followed too, and gives the top where it's the harder step. A layer's loss counts from the intact layer, with any co-reactant apart. It's that of one of the better-held molecules, so a weaker one may go sooner, and the last ones later. A method that has no value for it is given r²SCAN+rVV10's in the fates. Those and the uptakes are a freshly dosed layer's, before any co-reactant. A star marks what is bound to the surface, and ·H a molecule or ligand that has taken up a hydrogen.", "rates": {"about": "Rates are by transition-state theory, from each named method's energies on r²SCAN+rVV10's structures, with a value for each temperature. The spread is the range of the methods' logarithms. rev-vdW-DF2 and optB88-vdW are close kin, so their agreement shows little. Gases are ideal, with their translation, rigid rotation, symmetry number and spin. Calculated vibrations are r²SCAN+rVV10's harmonic ones, of the whole molecule and of the surface's light atoms that it engages. A small imaginary one counts as real, and any under 50 cm⁻¹ is raised to that. Vibrations from the clean face are r²SCAN+rVV10's harmonic ones for the same sort of state without the inhibitor, so they leave out any entropy that crowding takes. Estimated vibrations come from a rule of ours, which turns a gas's rigid motions into soft vibrations and is fitted to calculated ones, so their prefactors are only typical ones. On 919 calculated states, most of them outside that fit, it misses the free energy's thermal part by 12% on average (about 13-fold in a rate at 280 °C), and by far more with bulky ligands, so it's shifted to match a like calculated state where there is one. Every site is taken to cover 0.2 nm², to match the calculated one, to ignore its neighbours and to trap each molecule that strikes it while it's empty. Desorption follows from that by detailed balance. “At once” marks a constant over kT/h, about 10¹³ s⁻¹, where this theory fails and no spread is given. A reaction's rate is how fast an unreacted site is converted for good, if that were its only reaction. A product can fall back until its by-product leaves, or until a further step uses it up, which is assumed to take a second. Only the time that a site spends unreacted is counted, so a rate can exceed that step's. A layer's group that leaves as a molecule counts as lost only once it's in the gas. An H atom that splits off an arriving molecule on a metal is assumed not to return. The rate includes the wait for a molecule, so it can't exceed the collisions, and methods that all reach that limit may still differ on the barrier. Tunnelling, other conformers and a weakly bound molecule's free gliding are left out, so the spread isn't the whole error. These are single steps on an ideal face, and not rates of growth.", "celsius": [250, 400, 550], "pressures_Pa": {"precursor": 10, "inhibitor": 100, "co-reactant": 100}}, "surfaces": {"Mo₂N(001)": {"is": "bare β-Mo₂N(001)", "note": "In r²SCAN+rVV10 this slab is slightly lower with weak magnetic moments, which may be an artefact of the functional.", "work_function_eV": {"r²SCAN+rVV10": 3.78}}, "SiO₂": {"is": "amorphous SiO₂ with 4.1 OH per nm²", "note": "This is one patch of 1.5 nm² of one glass, whose sites differ from each other and from other patches'. It has strained small rings, and hollows about 5 Å deep.", "slab's_band_edges_from_the_vacuum_eV": {"r²SCAN+rVV10": {"highest_filled": -8.15, "lowest_empty": -1.93}, "HSE06-D3(BJ)": {"highest_filled": -9.09, "lowest_empty": -1.75}}}}, "precursor_on_the_clean_surfaces": {"Mo₂N(001)": {"cell": "1.44 nm², 96 atoms before the gas, 3×3 k-points and 510 eV", "whole_molecule": {"held_by": "4 bonds between its Cl and the face's Mo", "shortest_distances_Å": {"its Cl to the face's Mo": 2.42}, "its_most_stretched_bond": "Mo–Cl, by 9%", "bader_charge_of_the_bound_molecule_e": -1.52, "binding_energy_eV": {"r²SCAN+rVV10": -7.24, "rev-vdW-DF2": -6.42, "optB88-vdW": -6.42, "spread": "0.82 eV (11%)"}, "vibrations": "calculated", "desorption": {"log10_prefactor_per_second_at_400_C": 19.1, "log10_rate_constant_per_second": {"r²SCAN+rVV10": [-49.4, -34.1, -24.4], "rev-vdW-DF2": [-41.4, -27.9, -19.4], "optB88-vdW": [-41.4, -27.9, -19.4], "spread": [8.0, 6.2, 5.0]}}}, "fastest_reaction_by_r²SCAN+rVV10_at_400_C": {"equation": "MoCl₅ → MoCl₄* + Cl*", "doubts": ["Some of these results are doubtful; see the notes after them."], "sort": "scission of its Mo–Cl bond", "lengths_at_its_top_Å": {"Mo–Cl, parting": 3.0}, "bader_charge_of_the_gas's_atoms_at_its_end_e": -1.91, "barrier_eV": {"r²SCAN+rVV10": 0.31, "rev-vdW-DF2": 0.32, "optB88-vdW": 0.3, "spread": "0.02 eV (6%)"}, "top_eV": {"r²SCAN+rVV10": -6.94, "rev-vdW-DF2": -6.1, "optB88-vdW": -6.12, "spread": "0.84 eV (12%)"}, "reaction_energy_eV": {"r²SCAN+rVV10": -7.79, "rev-vdW-DF2": -6.9, "optB88-vdW": -6.89, "spread": "0.90 eV (12%)"}, "vibrations": "calculated", "log10_prefactor_per_second_at_400_C": 13.0, "notes_on_the_results": {"doubts": ["Its reaction energy is that of a lower form of the product, to which no way was calculated."]}}, "log10_rate_of_the_fastest_reaction_per_site_per_second": {"r²SCAN+rVV10": [4.1, 3.9, 3.4], "rev-vdW-DF2": [4.1, 3.6, 3.0], "optB88-vdW": [4.0, 3.5, 2.9], "spread": [0.1, 0.4, 0.5]}}, "SiO₂": {"cell": "1.45 nm², 101 atoms before the gas, 1×1 k-points and 540 eV", "whole_molecule": {"held_by": "1 bond between its Mo and the face's O and 1 hydrogen bond between its Cl and the face's H", "shortest_distances_Å": {"its Mo to the face's O": 2.28, "its Cl to the face's H": 2.11}, "bader_charge_of_the_bound_molecule_e": -0.04, "binding_energy_eV": {"r²SCAN+rVV10": -1.08, "rev-vdW-DF2": -0.9, "optB88-vdW": -1.18, "HSE06-D3(BJ)": -1.15, "spread": "0.28 eV (26%)"}, "vibrations": "calculated", "desorption": {"log10_prefactor_per_second_at_400_C": 17.6, "log10_rate_constant_per_second": {"r²SCAN+rVV10": [8.3, 10.4, 11.7], "rev-vdW-DF2": [10.0, 11.7, 12.8], "optB88-vdW": [7.4, 9.7, 11.1], "HSE06-D3(BJ)": [7.6, 9.9, 11.3], "spread": [2.6, 2.0, 1.7]}}}, "fastest_reaction_by_r²SCAN+rVV10_at_400_C": {"equation": "O–H* + MoCl₅ → O–MoCl₄* + HCl", "doubts": ["Some of these results are doubtful; see the notes after them."], "sort": "exchange of its Cl with the face's O–H", "lengths_at_its_top_Å": {"O–H, parting": 1.83, "H–Cl, forming": 1.31, "Mo–O, forming": 1.96}, "barrier_eV": {"r²SCAN+rVV10": 0.66, "rev-vdW-DF2": 0.6, "optB88-vdW": 0.56, "HSE06-D3(BJ)": 0.64, "spread": "0.10 eV (15%)"}, "top_eV": {"r²SCAN+rVV10": -0.41, "rev-vdW-DF2": -0.31, "optB88-vdW": -0.62, "HSE06-D3(BJ)": -0.51, "spread": "0.31 eV (76%)"}, "reaction_energy_with_the_by_product_in_the_gas_eV": {"r²SCAN+rVV10": -0.2, "rev-vdW-DF2": -0.15, "optB88-vdW": -0.4, "HSE06-D3(BJ)": -0.35, "spread": "0.25 eV (125%)"}, "the_same_with_the_product_settled_to_a_lower_form_which_the_rates_do_not_use_eV": {"r²SCAN+rVV10": -0.67, "rev-vdW-DF2": -0.5, "optB88-vdW": -0.65, "HSE06-D3(BJ)": -0.72, "spread": "0.22 eV (33%)"}, "desorption_barrier_of_the_by_product_eV": {"r²SCAN+rVV10": 0.34, "rev-vdW-DF2": 0.31, "optB88-vdW": 0.4, "HSE06-D3(BJ)": 0.37, "spread": "0.09 eV (26%)"}, "vibrations": "calculated", "log10_prefactor_per_second_at_400_C": 13.3, "notes_on_the_results": {"doubts": ["Another proposed path, which might be lower, came to nothing in DFT."]}}, "log10_rate_of_the_fastest_reaction_per_site_per_second": {"r²SCAN+rVV10": [3.1, 2.3, 1.8], "rev-vdW-DF2": [2.2, 1.6, 1.2], "optB88-vdW": [4.1, 3.7, 3.1], "HSE06-D3(BJ)": [3.8, 3.0, 2.4], "spread": [1.9, 2.1, 1.9]}, "other_reactions": [{"equation": "MoCl₅ → MoCl₄* + Cl*", "no_result": "DFT followed it, but its top, its product or its rate was unsound, so its values are left out. As calculated it wasn't clearly faster than those that are given, though it might be."}]}}, "inhibitor_on_the_clean_surfaces": {"Mo₂N(001)": {"cell": "1.44 nm², 96 atoms before the gas, 3×3 k-points and 510 eV", "whole_molecule": {"held_by": "1 bond between its N and the face's Mo", "shortest_distances_Å": {"its N to the face's Mo": 2.4}, "its_most_stretched_bond": "Si–N, by 4%", "bader_charge_of_the_bound_molecule_e": -0.07, "binding_energy_eV": {"r²SCAN+rVV10": -1.63, "rev-vdW-DF2": -1.35, "optB88-vdW": -1.44, "spread": "0.28 eV (17%)"}, "vibrations": "calculated", "desorption": {"log10_prefactor_per_second_at_400_C": 19.4, "log10_rate_constant_per_second": {"r²SCAN+rVV10": [4.7, 8.0, 10.0], "rev-vdW-DF2": [7.4, 10.1, 11.8], "optB88-vdW": [6.6, 9.5, 11.2], "spread": [2.7, 2.1, 1.8]}}}, "fastest_reaction_by_r²SCAN+rVV10_at_400_C": {"equation": "SiMe₃(NMe₂) → C₅H₁₄NSi* + H*, by C–H scission, on the face's metal atoms", "doubts": ["Some of these results are doubtful; see the notes after them."], "sort": "scission of one of its C–H bonds on the face's metal atoms", "lengths_at_its_top_Å": {"C–H, parting": 1.48}, "bader_charge_of_the_gas's_atoms_at_its_end_e": -0.93, "barrier_eV": {"r²SCAN+rVV10": 0.6, "rev-vdW-DF2": 0.54, "optB88-vdW": 0.61, "spread": "0.07 eV (12%)"}, "top_eV": {"r²SCAN+rVV10": -1.04, "rev-vdW-DF2": -0.81, "optB88-vdW": -0.82, "spread": "0.23 eV (22%)"}, "reaction_energy_eV": {"r²SCAN+rVV10": -2.07, "rev-vdW-DF2": -1.79, "optB88-vdW": -1.81, "spread": "0.28 eV (14%)"}, "vibrations": "calculated", "log10_prefactor_per_second_at_400_C": 12.4, "notes_on_the_results": {"doubts": ["By r²SCAN+rVV10 at 400 °C its H could return within a second, so its rate holds only if that H is carried off."]}}, "log10_rate_of_the_fastest_reaction_per_site_per_second": {"r²SCAN+rVV10": [5.3, 5.2, 4.6], "rev-vdW-DF2": [5.3, 4.4, 3.3], "optB88-vdW": [5.3, 4.5, 3.4], "spread": [0.0, 0.8, 1.3]}, "other_reactions": [{"equation": "SiMe₃(NMe₂) → SiMe₃* + NMe₂*", "r²SCAN+rVV10": {"top_eV": -0.65, "reaction_energy_eV": -1.58}, "notes_on_the_results": {"doubts": ["At 400 °C its product mostly falls back."]}}]}, "SiO₂": {"cell": "1.45 nm², 101 atoms before the gas, 1×1 k-points and 540 eV", "whole_molecule": {"held_by": "1 hydrogen bond between its N and the face's H", "shortest_distances_Å": {"its N to the face's H": 1.61}, "its_most_stretched_bond": "Si–N, by 3%", "bader_charge_of_the_bound_molecule_e": 0.12, "binding_energy_eV": {"r²SCAN+rVV10": -1.08, "rev-vdW-DF2": -1.06, "optB88-vdW": -1.3, "HSE06-D3(BJ)": -1.18, "ωB97M-V": -1.06, "spread": "0.24 eV (22%)"}, "vibrations": "calculated", "desorption": {"log10_prefactor_per_second_at_400_C": 18.2, "log10_rate_constant_per_second": {"r²SCAN+rVV10": [8.8, 10.9, 12.2], "rev-vdW-DF2": [9.0, 11.1, 12.4], "optB88-vdW": [6.7, 9.3, 10.9], "HSE06-D3(BJ)": [7.9, 10.2, 11.7], "ωB97M-V": [9.1, 11.1, 12.4], "spread": [2.4, 1.8, 1.5]}}}, "fastest_reaction_by_r²SCAN+rVV10_at_400_C": {"equation": "O–H* + SiMe₃(NMe₂) → O–SiMe₃* + HNMe₂", "doubts": ["Some of these results are doubtful; see the notes after them."], "sort": "exchange of its NMe₂ with the face's O–H", "lengths_at_its_top_Å": {"O–H, parting": 2.16, "H–N, forming": 1.02, "Si–O, forming": 1.93}, "barrier_eV": {"r²SCAN+rVV10": 0.45, "rev-vdW-DF2": 0.48, "optB88-vdW": 0.43, "HSE06-D3(BJ)": 0.54, "ωB97M-V": 0.38, "spread": "0.16 eV (36%)"}, "top_eV": {"r²SCAN+rVV10": -0.64, "rev-vdW-DF2": -0.59, "optB88-vdW": -0.87, "HSE06-D3(BJ)": -0.64, "ωB97M-V": -0.68, "spread": "0.28 eV (44%)"}, "reaction_energy_with_the_by_product_in_the_gas_eV": {"r²SCAN+rVV10": -0.99, "rev-vdW-DF2": -0.92, "optB88-vdW": -1.02, "HSE06-D3(BJ)": -1.01, "ωB97M-V": -1.0, "spread": "0.10 eV (10%)"}, "desorption_barrier_of_the_by_product_eV": {"r²SCAN+rVV10": 0.51, "rev-vdW-DF2": 0.47, "optB88-vdW": 0.66, "HSE06-D3(BJ)": 0.54, "ωB97M-V": 0.54, "spread": "0.19 eV (37%)"}, "vibrations": "calculated", "log10_prefactor_per_second_at_400_C": 12.1, "notes_on_the_results": {"doubts": ["An approximate top stands in for its transition state, so its rate is rough.", "Its top is a saddle that a separate search of ours found, and wasn't converged again here."]}}, "log10_rate_of_the_fastest_reaction_per_site_per_second": {"r²SCAN+rVV10": [3.3, 2.4, 1.7], "rev-vdW-DF2": [2.8, 2.0, 1.4], "optB88-vdW": [5.1, 4.1, 3.2], "HSE06-D3(BJ)": [3.3, 2.3, 1.7], "ωB97M-V": [3.7, 2.6, 2.0], "spread": [2.3, 2.1, 1.8]}}}, "inhibitor_layers": {"Mo₂N(001)": {"form": "a layer of SiC₅H₁₄N from SiMe₃(NMe₂), held by C–Mo and N–Mo bonds (SiMe₃(NMe₂) → SiC₅H₁₄N* + ½ H₂)", "molecules_in_the_cell": 2, "molecules_per_nm2": 1.4, "height_Å": 5.1, "bonds_to_the_face": {"C–Mo": {"for_each_molecule": 1.0, "mean_Å": 2.24}, "N–Mo": {"for_each_molecule": 1.0, "mean_Å": 2.36}}, "share_of_the_face_hidden_from_above": 0.59, "widest_opening_from_above_Å": 4.3, "widest_opening_with_one_missing_Å": 9.4, "energy_of_adding_the_first_eV": {"r²SCAN+rVV10": -1.63, "rev-vdW-DF2": -1.35, "optB88-vdW": -1.44, "spread": "0.28 eV (17%)"}, "loss_by_heat": {"equation": "C₅H₁₄NSi* → CH₂* + C₄H₁₂NSi*", "doubts": ["Only the scission of one of each molecule's Si–C bonds was searched. Its other bonds may part far sooner.", "Some of these results are doubtful; see the notes after them."], "top_eV": {"r²SCAN+rVV10": 1.64, "rev-vdW-DF2": 1.52, "optB88-vdW": 1.59, "spread": "0.12 eV (7%)"}, "reaction_energy_eV": {"r²SCAN+rVV10": 1.19, "rev-vdW-DF2": 1.13, "optB88-vdW": 1.19, "spread": "0.06 eV (5%)"}, "vibrations": "calculated and estimated", "log10_rate_of_crossing_its_top_per_molecule_per_second": {"r²SCAN+rVV10": [-3.1, 0.4, 2.7], "rev-vdW-DF2": [-1.9, 1.4, 3.4], "optB88-vdW": [-2.6, 0.8, 3.0], "spread": [1.2, 1.0, 0.7]}, "notes_on_the_results": {"doubts": ["By r²SCAN+rVV10 at 400 °C its product mostly falls back, so its rate of crossing is an upper limit on its decomposing by this path.", "In C₅H₁₄NSi* → CH₂* + C₄H₁₂NSi* nothing was followed to the gas. Its products lie where the path ended, which may be far above their lowest places. So the molecule may decompose nearly as fast as it crosses that top."]}}}, "SiO₂": {"form": "a layer of SiC₃H₉ from SiMe₃(NMe₂), held by Si–O bonds, in place of some of the face's H (SiMe₃(NMe₂) + H* → SiC₃H₉* + C₂H₇N)", "molecules_in_the_cell": 4, "molecules_per_nm2": 2.8, "height_Å": 3.1, "bonds_to_the_face": {"Si–O": {"for_each_molecule": 1.0, "mean_Å": 1.67}}, "share_of_the_face_hidden_from_above": 0.79, "widest_opening_from_above_Å": 3.2, "widest_opening_with_one_missing_Å": 5.1, "face's_protons_left_in_the_cell": {"O–H": 2}, "energy_of_adding_the_first_eV": {"r²SCAN+rVV10": -1.06, "rev-vdW-DF2": -0.97, "optB88-vdW": -1.11, "HSE06-D3(BJ)": -1.12, "ωB97M-V": -1.06, "spread": "0.15 eV (14%)"}, "loss_by_heat": {"equation": "C₃H₉OSi* + H* → C₃H₁₀OSi", "doubts": ["Some of these results are doubtful; see the notes after them."], "top_eV": {"r²SCAN+rVV10": 1.49, "rev-vdW-DF2": 1.39, "optB88-vdW": 1.46, "HSE06-D3(BJ)": 1.59, "ωB97M-V": 1.52, "spread": "0.20 eV (13%)"}, "reaction_energy_with_the_by_product_in_the_gas_eV": {"r²SCAN+rVV10": 2.16, "rev-vdW-DF2": 1.95, "optB88-vdW": 2.21, "HSE06-D3(BJ)": 2.31, "ωB97M-V": 2.17, "spread": "0.36 eV (17%)"}, "vibrations": "calculated and estimated", "log10_rate_per_molecule_per_second": {"r²SCAN+rVV10": [-1.4, 2.0, 4.1], "rev-vdW-DF2": [-0.4, 2.7, 4.7], "optB88-vdW": [-1.5, 2.2, 4.3], "HSE06-D3(BJ)": [-2.5, 1.3, 3.5], "ωB97M-V": [-1.7, 1.8, 3.9], "spread": [2.1, 1.4, 1.2]}, "notes_on_the_results": {"doubts": ["Its top has no imaginary vibration among the atoms that were moved, so it's very flat, or needs more of the face to move.", "A path with a saddle 0.28 eV lower was passed over, for its poorer product or its other stages.", "The step C₃H₉OSi* + H* → C₃H₁₀OSi uses up a cell's 2 remaining acidic H, so by itself it can take at most 2 of its 4 molecules, and only thins the layer.", "The layer is crowded, in that its weakest molecule gains 0.4 eV less than a lone one in r²SCAN+rVV10. Any one molecule's loss can relieve that, so a fast loss may only thin the layer."]}}, "loss_by_H₂": {"equation": "C₃H₉Si* + H₂ → C₃H₁₀Si + H*", "doubts": ["Some of these results are doubtful; see the notes after them."], "top_eV": {"r²SCAN+rVV10": 2.46, "rev-vdW-DF2": 2.38, "optB88-vdW": 2.44, "HSE06-D3(BJ)": 2.45, "ωB97M-V": 2.59, "spread": "0.21 eV (9%)"}, "reaction_energy_with_the_by_product_in_the_gas_eV": {"rev-vdW-DF2": 1.13, "optB88-vdW": 1.4, "HSE06-D3(BJ)": 1.21, "ωB97M-V": 1.29}, "vibrations": "calculated", "log10_rate_per_molecule_per_second": {"rev-vdW-DF2": [-19.4, -14.2, -10.9], "optB88-vdW": [-20.0, -14.7, -11.3], "HSE06-D3(BJ)": [-14.7, -11.3], "ωB97M-V": [-21.4, -15.8, -12.2]}, "notes_on_the_results": {"doubts": ["The layer is crowded, in that its weakest molecule gains 0.4 eV less than a lone one in r²SCAN+rVV10. Any one molecule's loss can relieve that, so a fast loss may only thin the layer."]}}}}, "precursor_on_a_full_layer": {"Mo₂N(001)": {"note": "These take the layer as given, though r²SCAN+rVV10 doesn't show it to stay at 400 or 550 °C.", "cell": "1.44 nm², with 138 atoms in the slab and its layer, 2×2 k-points and a cutoff of 510 eV", "not_searched": ["No further reaction was searched, since in the learned potential the precursor reacts freely with the face itself."], "whole_molecule": {"held_by": "bonding of its Cl to the face's Mo", "shortest_distances_Å": {"its Cl to the face's Mo": 2.4}, "height_of_its_Mo_above_the_undisturbed_layer's_highest_heavy_atom_Å": -2.7, "bader_charge_of_the_bound_molecule_e": -1.68, "binding_energy_eV": {"r²SCAN+rVV10": -6.39, "rev-vdW-DF2": -5.58, "optB88-vdW": -5.61, "spread": "0.81 eV (13%)"}, "vibrations": "estimated", "desorption": {"log10_prefactor_per_second_at_400_C": 19.3, "log10_rate_constant_per_second": {"r²SCAN+rVV10": [-41.4, -27.9, -19.3], "rev-vdW-DF2": [-33.6, -21.8, -14.3], "optB88-vdW": [-34.0, -22.1, -14.5], "spread": [7.8, 6.1, 5.0]}}}, "fastest_reaction_by_r²SCAN+rVV10_at_400_C": {"equation": "MoCl₅ → MoCl₄* + Cl*", "doubts": ["Some of these results are doubtful; see the notes after them."], "sort": "scission of its Mo–Cl bond", "lengths_at_its_top_Å": {"Mo–Cl, parting": 3.05}, "barrier_eV": {"r²SCAN+rVV10": 0.54, "rev-vdW-DF2": 0.43, "optB88-vdW": 0.35, "spread": "0.19 eV (35%)"}, "top_eV": {"r²SCAN+rVV10": -5.85, "rev-vdW-DF2": -5.15, "optB88-vdW": -5.27, "spread": "0.70 eV (12%)"}, "reaction_energy_eV": {"r²SCAN+rVV10": -5.88, "rev-vdW-DF2": -5.26, "optB88-vdW": -5.39, "spread": "0.62 eV (11%)"}, "vibrations": "from the clean face and estimated", "log10_prefactor_per_second_at_400_C": 13.2, "notes_on_the_results": {"doubts": ["By r²SCAN+rVV10 at 400 °C its product mostly falls back, so its rate rests on the assumed further step, and would be higher if that is quicker."]}}, "log10_rate_of_the_fastest_reaction_per_site_per_second": {"r²SCAN+rVV10": [-5.1, -3.9, -3.1], "rev-vdW-DF2": [-3.2, -2.4, -1.9], "optB88-vdW": [-2.4, -1.8, -1.4], "spread": [2.7, 2.1, 1.7]}, "other_reactions": [{"equation": "MoCl₅ → its products* (Mo–Cl parted)", "doubts": ["Some of these results are doubtful; see the notes after them."], "r²SCAN+rVV10": {"reaction_energy_eV": -5.57}, "notes_on_the_results": {"doubts": ["No barrier was found.", "At 400 °C its product mostly falls back.", "That nothing hinders its way from the gas is the learned potential's finding alone."]}}]}, "SiO₂": {"note": "These take the layer as given, though r²SCAN+rVV10 doesn't show it to stay at 400 or 550 °C.", "cell": "1.45 nm², with 149 atoms in the slab and its layer, 1×1 k-points and a cutoff of 540 eV", "not_searched": ["The clean face's reaction MoCl₅ → MoCl₄* + Cl* wasn't searched here."], "whole_molecule": {"held_by": "no bond or hydrogen bond, going by distances", "shortest_distances_Å": {"its Cl to an inhibitor's H": 2.87}, "height_of_its_Mo_above_the_undisturbed_layer's_highest_heavy_atom_Å": 1.3, "bader_charge_of_the_bound_molecule_e": -0.01, "binding_energy_eV": {"r²SCAN+rVV10": -0.56, "rev-vdW-DF2": -0.51, "optB88-vdW": -0.76, "HSE06-D3(BJ)": -0.73, "spread": "0.25 eV (45%)"}, "vibrations": "estimated", "desorption": {"log10_rate_constant_per_second": {"r²SCAN+rVV10": [12.5, "at once", "at once"], "rev-vdW-DF2": [13.0, "at once", "at once"], "optB88-vdW": [10.6, 12.0, 12.8], "HSE06-D3(BJ)": [10.9, 12.2, 12.9], "spread": [2.4, null, null]}}}, "fastest_reaction_by_r²SCAN+rVV10_at_400_C": {"equation": "O–[C₃H₉Si]* + MoCl₅ → O–MoCl₄* + [C₃H₉Si]Cl, where the inhibitor's group is in square brackets", "sort": "an attack across the Si–O bond that anchors the inhibitor", "lengths_at_its_top_Å": {"Si–O, parting": 2.84, "Si–Cl, forming": 3.61, "Mo–O, forming": 1.97}, "barrier_eV": {"r²SCAN+rVV10": 1.67, "rev-vdW-DF2": 1.73, "optB88-vdW": 1.61, "HSE06-D3(BJ)": 1.74, "spread": "0.13 eV (8%)"}, "top_eV": {"r²SCAN+rVV10": 1.11, "rev-vdW-DF2": 1.22, "optB88-vdW": 0.86, "HSE06-D3(BJ)": 1.01, "spread": "0.36 eV (32%)"}, "reaction_energy_with_the_by_product_in_the_gas_eV": {"r²SCAN+rVV10": 0.11, "rev-vdW-DF2": 0.23, "optB88-vdW": 0.24, "HSE06-D3(BJ)": 0.0, "spread": "0.24 eV (218%)"}, "desorption_barrier_of_the_by_product_eV": {"r²SCAN+rVV10": 0.28, "rev-vdW-DF2": 0.19, "optB88-vdW": 0.57, "HSE06-D3(BJ)": 0.31, "spread": "0.38 eV (136%)"}, "vibrations": "estimated", "log10_prefactor_per_second_at_400_C": 12.2}, "log10_rate_of_the_fastest_reaction_per_site_per_second": {"r²SCAN+rVV10": [-12.0, -9.5, -7.8], "rev-vdW-DF2": [-13.1, -10.3, -8.5], "optB88-vdW": [-9.6, -7.6, -6.3], "HSE06-D3(BJ)": [-11.1, -8.7, -7.2], "spread": [3.5, 2.7, 2.2]}, "other_reactions": [{"equation": "O–H* + MoCl₅ → O–MoCl₄* + HCl", "doubts": ["Some of these results are doubtful; see the notes after them."], "r²SCAN+rVV10": {"top_eV": 1.68, "reaction_energy_with_the_by_product_in_the_gas_eV": 0.57}, "notes_on_the_results": {"doubts": ["Its saddle wasn't followed down to the reactants and the products."]}}]}}, "precursor_on_a_layer_with_one_molecule_missing": {"Mo₂N(001)": {"note": "These take the layer as given, though r²SCAN+rVV10 doesn't show it to stay at 400 or 550 °C.", "cell": "1.44 nm², with 117 atoms in the slab and its layer, 2×2 k-points and a cutoff of 510 eV", "not_searched": ["No further reaction was searched, since in the learned potential the precursor reacts freely with the face itself."], "whole_molecule": {"held_by": "bonding of its Cl to the face's Mo", "shortest_distances_Å": {"its Cl to the face's Mo": 2.43}, "height_of_its_Mo_above_the_undisturbed_layer's_highest_heavy_atom_Å": -2.7, "bader_charge_of_the_bound_molecule_e": -1.63, "binding_energy_eV": {"r²SCAN+rVV10": -7.2, "rev-vdW-DF2": -6.41, "optB88-vdW": -6.38, "spread": "0.82 eV (11%)"}, "vibrations": "estimated", "desorption": {"log10_prefactor_per_second_at_400_C": 19.3, "log10_rate_constant_per_second": {"r²SCAN+rVV10": [-49.2, -33.9, -24.2], "rev-vdW-DF2": [-41.6, -28.0, -19.4], "optB88-vdW": [-41.3, -27.8, -19.2], "spread": [7.9, 6.1, 5.0]}}}, "fastest_reaction_by_r²SCAN+rVV10_at_400_C": {"equation": "MoCl₅ → MoCl₄* + Cl*", "doubts": ["Some of these results are doubtful; see the notes after them."], "sort": "scission of its Mo–Cl bond", "lengths_at_its_top_Å": {"Mo–Cl, parting": 2.94}, "barrier_eV": {"r²SCAN+rVV10": 0.09, "rev-vdW-DF2": 0.14, "optB88-vdW": 0.06, "spread": "0.08 eV"}, "top_eV": {"r²SCAN+rVV10": -7.1, "rev-vdW-DF2": -6.27, "optB88-vdW": -6.32, "spread": "0.83 eV (12%)"}, "reaction_energy_eV": {"r²SCAN+rVV10": -7.27, "rev-vdW-DF2": -6.46, "optB88-vdW": -6.42, "spread": "0.85 eV (12%)"}, "vibrations": "from the clean face and estimated", "log10_prefactor_per_second_at_400_C": 13.2, "notes_on_the_results": {"doubts": ["By r²SCAN+rVV10 at 400 °C its product mostly falls back, so its rate rests on the assumed further step, and would be higher if that is quicker, as when its parts move apart on the metal or one of them desorbs.", "Its saddle wasn't followed down to the reactants and the products."]}}, "log10_rate_of_the_fastest_reaction_per_site_per_second": {"r²SCAN+rVV10": [0.5, 0.5, 0.5], "rev-vdW-DF2": [0.3, 0.3, 0.3], "optB88-vdW": [0.2, 0.2, 0.3], "spread": [0.3, 0.3, 0.2]}, "other_reactions": [{"equation": "MoCl₅ → its products* (Mo–Cl parted)", "doubts": ["Some of these results are doubtful; see the notes after them."], "r²SCAN+rVV10": {"reaction_energy_eV": -6.63}, "notes_on_the_results": {"doubts": ["No barrier was found.", "At 400 °C its product mostly falls back.", "That nothing hinders its way from the gas is the learned potential's finding alone."]}}]}, "SiO₂": {"note": "These take the layer as given, though r²SCAN+rVV10 doesn't show it to stay at 400 or 550 °C.", "cell": "1.45 nm², with 137 atoms in the slab and its layer, 1×1 k-points and a cutoff of 540 eV", "not_searched": ["The clean face's reaction MoCl₅ → MoCl₄* + Cl* wasn't searched here."], "whole_molecule": {"held_by": "no bond or hydrogen bond, going by distances", "shortest_distances_Å": {"its Cl to the face's Si": 3.53}, "height_of_its_Mo_above_the_undisturbed_layer's_highest_heavy_atom_Å": 0.4, "bader_charge_of_the_bound_molecule_e": 0.0, "binding_energy_eV": {"r²SCAN+rVV10": -0.66, "rev-vdW-DF2": -0.58, "optB88-vdW": -0.86, "HSE06-D3(BJ)": -0.81, "spread": "0.28 eV (42%)"}, "vibrations": "estimated", "desorption": {"log10_prefactor_per_second_at_400_C": 16.5, "log10_rate_constant_per_second": {"r²SCAN+rVV10": [11.6, 12.7, "at once"], "rev-vdW-DF2": [12.4, "at once", "at once"], "optB88-vdW": [9.6, 11.2, 12.2], "HSE06-D3(BJ)": [10.1, 11.6, 12.5], "spread": [2.8, null, null]}}}, "fastest_reaction_by_r²SCAN+rVV10_at_400_C": {"equation": "O–H* + MoCl₅ → O–MoCl₄* + HCl", "sort": "exchange of its Cl with the face's O–H", "lengths_at_its_top_Å": {"O–H, parting": 1.31, "H–Cl, forming": 1.47, "Mo–O, forming": 1.99}, "barrier_eV": {"r²SCAN+rVV10": 0.84, "rev-vdW-DF2": 0.98, "optB88-vdW": 0.98, "HSE06-D3(BJ)": 1.0, "spread": "0.16 eV (19%)"}, "top_eV": {"r²SCAN+rVV10": 0.18, "rev-vdW-DF2": 0.41, "optB88-vdW": 0.12, "HSE06-D3(BJ)": 0.19, "spread": "0.29 eV (161%)"}, "reaction_energy_with_the_by_product_in_the_gas_eV": {"r²SCAN+rVV10": 0.12, "rev-vdW-DF2": 0.32, "optB88-vdW": 0.11, "HSE06-D3(BJ)": 0.03, "spread": "0.29 eV (242%)"}, "vibrations": "calculated and from the clean face and estimated", "log10_prefactor_per_second_at_400_C": 12.1, "notes_on_the_results": {"doubts": ["In DFT its products didn't keep the equation's bonds while they lay together on the surface, so only their energy apart is given."]}}, "log10_rate_of_the_fastest_reaction_per_site_per_second": {"r²SCAN+rVV10": [-2.1, -1.8, -1.5], "rev-vdW-DF2": [-4.3, -3.5, -3.0], "optB88-vdW": [-1.5, -1.3, -1.2], "HSE06-D3(BJ)": [-2.2, -1.9, -1.6], "spread": [2.8, 2.2, 1.8]}, "other_reactions": [{"equation": "O–[C₃H₉Si]* + MoCl₅ → O–MoCl₄* + [C₃H₉Si]Cl, where the inhibitor's group is in square brackets", "doubts": ["Some of these results are doubtful; see the notes after them."], "r²SCAN+rVV10": {"top_eV": 1.19, "reaction_energy_with_the_by_product_in_the_gas_eV": -0.05}, "notes_on_the_results": {"doubts": ["Its saddle wasn't followed down to the reactants and the products."]}}]}}, "comparison": {"about": "These are calculated steps on ideal slabs, and no forecast of whether or where a film grows, even where the methods agree. A rule that we built on such steps called 22 of 50 published cases of selective deposition rightly (44%), where always saying “no selectivity” gets 25. What follows comes from the same states as the rates above. The precursor's uptake is how often an empty site gains it for at least a second. Where the bound molecule stays that long, every collision is assumed to count, less any that a calculated saddle before that state turns back. Otherwise it's the collisions times the chance of its likeliest reaction that leaves its central atom there. It has a range where a product can fall back or carry that atom off, or where the whole molecule, if it ignored its neighbours, would fill most sites but leaves within a second, as the further step that uses that state up takes a second or no time. Where r²SCAN+rVV10 has a by-product leave within that second, its calculated exit is the further step, and gives no range. By our own criterion the inhibitor stays where a lone molecule takes the layer's form within 100 s at 100 Pa, and then can't return to the gas within a second. A form that loses an H to a metal, or an acidic one to a bare metallic nitride's N or a metal's adsorbed O (whose hop to the metal is assumed), stays instead unless it's over 0.2 eV uphill in free energy, with that H adsorbed or gone as H₂ at 0.1 Pa, and always where we lack the H's energy. The layer is then taken to be complete, unless heat removes one of its molecules, or takes one over the top of a scission on a metal (other than a β hydrogen's), within a second, which may only thin it, and the precursor then has no rate. Nor has it where a form that wouldn't last crosses such a top, or loses one of two fragments other than H, sooner than it returns to the gas. Otherwise, where no form stays the surface is taken to be clean, though a few molecules may still break there, and where only another form does, whose layer wasn't calculated, the precursor has no rate. A layer is full by our own cut-off on what a further molecule gains, and a missing molecule's site is as it was before the inhibitor came. Further bonds, cross-links and reactions of a molecule's leftover ligands are left out, and only a few sorts of loss were searched. A form that has given off a by-product is assumed not to return, though on a hydroxylated oxide it might, by taking a neighbouring OH's proton.", "the_inhibitor's_fate": {"Mo₂N(001)": {"note": "These leave out a possible way of decomposing, which wasn't searched.", "r²SCAN+rVV10": ["stays", "thins or decomposes", "thins or decomposes"], "rev-vdW-DF2": ["stays", "thins or decomposes", "thins or decomposes"], "optB88-vdW": ["stays", "thins or decomposes", "thins or decomposes"]}, "SiO₂": {"r²SCAN+rVV10": ["stays", "is thinned by heat", "is thinned by heat"], "rev-vdW-DF2": ["stays", "is thinned by heat", "is thinned by heat"], "optB88-vdW": ["stays", "is thinned by heat", "is thinned by heat"], "HSE06-D3(BJ)": ["stays", "is thinned by heat", "is thinned by heat"], "ωB97M-V": ["stays", "is thinned by heat", "is thinned by heat"]}}, "log10_of_the_precursor's_uptake_on_Mo₂N(001)_over_that_on_SiO₂": {"without the inhibitor": {"r²SCAN+rVV10": [1.0, 1.8, 2.2], "rev-vdW-DF2": [2.0, 2.5, 2.8], "optB88-vdW": [0.0, 0.4, 1.0], "spread": [2.0, 2.1, 1.8]}}, "at_400_C": {"the inhibitor": "By r²SCAN+rVV10, on Mo₂N(001) the inhibitor thins or decomposes, and on SiO₂ it is thinned by heat. On Mo₂N(001) the layer's form lasts only if the H that it loses is carried off. On Mo₂N(001) heat breaks up a better-held molecule of the layer in very roughly 10^0 s (C₅H₁₄NSi* → CH₂* + C₄H₁₂NSi*, +1.2 eV), though its fragments may rejoin. What that leaves can differ from the calculated gap. On SiO₂ the inhibitor's own barrier is rough, as its top is no saddle. On SiO₂ heat removes a better-held molecule of the layer in very roughly 10^-2 s (C₃H₉OSi* + H* → C₃H₁₀OSi, +2.2 eV), but that uses up the acidic H, and so only thins it. What that leaves can differ from the calculated gap.", "without the inhibitor": "By r²SCAN+rVV10, on Mo₂N(001) the precursor binds by 7.2 eV and stays, and is assumed to be taken up at every collision, which is an upper limit, as any barrier on its way in is left out. On SiO₂ the precursor is taken up by reacting (O–H* + MoCl₅ → O–MoCl₄* + HCl), at about 10^2 s⁻¹. On SiO₂ that reaction may have an easier way than the one that is given, so the rate may be too low. Its calculated uptake is at least tenfold faster on Mo₂N(001) by r²SCAN+rVV10 and rev-vdW-DF2, but within tenfold on the two by optB88-vdW. It's over 1 s⁻¹ on both by all 3 methods."}}}